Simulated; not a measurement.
{"formula": "WS2", "space_group": "P6_3/mmc", "property": "point defect", "of": {"defect": "N on S's site"}, "method": {"name": "HSE06 supercell at one k-point, with the atoms held where r²SCAN+rVV10 left them after a search in PBEsol, and corrected for its size", "program": "VASP 6.6.1, with our DFT code for the band gap and the permittivities, and pydefect 0.10.1 for the correction", "known_error": "Only two deep acceptors' levels were checked, which were 0.06 and 0.13 eV deeper than measured."}, "notes": ["Charges from +1 to −1 were calculated, in a supercell of 54 atoms whose images lie 9.5 Å apart. There, at one mean-value k-point, away from Γ, VASP relaxed six defect structures with PBEsol, and then, with r²SCAN+rVV10, the best at each charge that the defect held. A relaxation stops, often at its first step in the second functional, once it is predicted to gain under 4 meV more in the first or 8 meV in the second, and that gain is counted. One that runs out of steps may have up to 50 meV left. The size correction (after Kumagai and Oba) uses a static permittivity of 5.2 to 13.2 by axis.", "Only the nearest neighbours are listed, so longer bonds may be left out.", "The remaining notes are on the crystal's structure and ground state.", "A crystal with this formula and space group has been made, but this one began from another, predicted structure, and needn't have the same arrangement of atoms.", "The gap in r²SCAN+rVV10 is typically 20 to 30% too narrow, by our tests."], "caution": "Some of these results are doubtful; see the notes after them.", "structure": {"cell": {"a": 3.173, "c": 12.623}, "sites": [["W", "2b", 0, 0, 0.25], ["S", "4f", "1/3", "2/3", 0.1263]], "relaxed_in": "r²SCAN+rVV10", "starting_structure": "a calculated one from the Open Quantum Materials Database"}, "values": {"host_band_gap_eV": 1.66, "stable_charges": [0, -1], "transition_levels": [{"charges": "0/-1", "above_valence_band_eV": null, "below_conduction_band_eV": null}]}, "ground_state": {"method": "r²SCAN+rVV10", "program": "our DFT code", "energy_above_hull_meV_per_atom": 6, "magnetic_order": "none"}, "notes_on_the_results": {"notes": ["VASP then ran HSE06 on three of the defect's structures and on the perfect cell, with the atoms held. Those are the states that were stable in r²SCAN or might become so, and the hybrid hasn't tested any other charge. The valence-band top is the perfect cell's highest level, moved by r²SCAN's step from its k-point to the true top, and the gap of 1.7 eV is HSE06's by our DFT code. These values leave out spin–orbit coupling, which narrows the ground state's gap by 0.06 eV.", "A carrier is widely spread in the hybrid. In so small a cell its exchange with itself and the size correction then make its level too deep, so that isn't settled. In our tests such acceptors came out 0.15 to 0.35 eV deeper than measured.", "As the Fermi level rises through the gap, the defect's charge goes from 0 to −1. (0/−1) isn't settled, and came out 0.56 eV above the valence-band top and 1.10 eV below the conduction-band bottom. No positive state was found to be stable in the gap (though the crossing (+1/0) lies only 0.04 eV inside the valence band).", "Counting from the valence-band top, the study from r²SCAN+rVV10's energies, in the same gap, has (0/−1) at 0.29 eV.", "At a charge of −1, it has 3 W at 2.03 Å, where S had 3 W at 2.41 Å, and lies 0.5 Å off the site. At a charge of 0, with one unpaired electron and 61% of the atoms' spin on one N and three W, it has 3 W at 2.02 Å, where S had 3 W at 2.41 Å, and lies 0.5 Å off the site.", "At a charge of 0 a carrier has a wide orbital, which in so small a cell gains up to 0.13 eV too much by exchange with itself, so it may be bound that much less.", "The remaining notes are on the crystal's structure and ground state.", "The crystal lies 6 meV per atom above another structure of this formula, a measured one (COD 9012191) in space group P6_3/mmc too but with its atoms arranged differently."]}, "run_times": {"this_property": ["Our DFT code, r²SCAN single point, 2 runs (6 atoms): 3 s (98 k-points) and 4 s (432 k-points) on 4 vCPUs (AMD EPYC).", "Our DFT code, r²SCAN single point with band energies, 4 runs (6 atoms): from 3 s (98 k-points, bands at 14 k-points) to 6 s (243 k-points, bands at 4 k-points) on 4 vCPUs (AMD EPYC), summing to 19 s.", "Our DFT code, HSE06 single point with band energies (6 atoms, 243 k-points, bands at 4 k-points): 52 s on 16 vCPUs (AMD EPYC).", "Our DFT code, r²SCAN DFPT Γ-point phonons, permittivity and Born charges with their ground state (6 atoms, 243 k-points, further k-points of its own for the field's response): 17 s on 16 vCPUs (AMD EPYC).", "pydefect, finite-size charge corrections, 12 runs: 2 to 4 s each on 4 vCPUs (AMD EPYC), summing to 34 s.", "Its runs, timed or not, include those on the perfect crystal, and the semilocal search for the defect's structures."]}}